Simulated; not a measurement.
{"formula": "La3IrPd2", "space_group": "Cmmm", "property": "optical response and colour of a metal", "method": {"name": "r²SCAN", "program": "dft", "known_error": "In our tests on 21 metals, its reflectance near 633 nm missed the measured one by 4 percentage points in the median, but by 19 to 28 in copper, TiN and AuAl₂, and in an earlier test by 38 in VN."}, "notes": ["The spectrum is that of independent particles, without local fields or spin–orbit coupling. The free electrons' damping isn't calculated, but taken as 0.1 eV. The transitions between bands are smeared by 0.1 eV, and their lifetimes, which would smooth peaks and dips, are left out.", "A reflectance is a flat surface's at normal incidence, and the colour is that of its mirror reflection in daylight. They and ε are means over polarisations. The film is free-standing and has that mean ε, and the sunlight is AM1.5G. The sphere is far smaller than the wavelength, and a value for a range is a mean over photon energy.", "r²SCAN misplaces the f levels of La, so the transitions from or to them are unreliable.", "The lowest plasmon is taken as the first energy at which ε₁ rises through zero with an ε₂ under 2, or under 5 if that zero is sharp. The strongest peak of energy loss can lie far higher. Over 8 eV ε₁ often grazes zero, so the plasmon can be many eV wide, and another zero could have counted. Its energy hasn't been tested against measurement."], "structure": {"cell": {"a": 5.091, "b": 15.552, "c": 7.302}, "sites": [["La", "4k", 0, 0, 0.2466], ["La", "8n", 0, 0.3291, 0.2373], ["Ir", "4i", 0, 0.1535, 0], ["Pd", "2b", 0.5, 0, 0], ["Pd", "2c", 0.5, 0, 0.5], ["Pd", "4j", 0, 0.1696, 0.5]], "relaxed_in": "r²SCAN", "starting_structure": "a calculated one from the Alexandria database"}, "values": {"unscreened_plasma_energy_of_free_electrons_eV": 3.99, "least_unscreened_plasma_energy_over_polarisations_eV": 3.71, "polarisation_of_plasmon_and_onset": "along c", "lowest_plasmon_eV": 10.99, "interband_onset_eV": null, "reflectance_percent": {"450 nm": 49, "550 nm": 53, "633 nm": 49, "650 nm": 49}, "permittivity_at_633_nm": {"ε1": 4.4, "ε2": 19}, "interband_ε2": {"0.5 eV": 46, "0.75 eV": 15, "1 eV": 12, "1.25 eV": 18, "1.5 eV": 20, "2 eV": 19, "3 eV": 12, "5 eV": 10}, "colour_CIELAB": {"L*": 77, "a*": -3, "b*": 3, "C*": 4}, "sunlight_absorbed_by_an_opaque_piece_percent": 45, "daylight_through_a_10_nm_film_percent": 23, "width_of_hyperbolic_range_eV": 0.0, "absorption_of_a_small_sphere_in_water_um2_per_um3": {"400 to 700 nm": 16, "700 to 1350 nm": 7.0}, "mean_interband_ε2_from_800_to_2500_nm": 19}, "ground_state": {"method": "r²SCAN", "program": "dft", "energy_above_hull_meV_per_atom": 81, "magnetic_order": "none"}, "notes_on_the_results": {"notes": ["The free electrons' plasma energy is 3.99 eV (4.0 along a, 3.7 along b and 4.2 along c). The plasmon is given for light polarised along c, where the crystal conducts best. That polarisation's ε₁ first rises through zero at 1.09 eV, but with an ε₂ of 12 that is too damped to count as a plasmon. The lowest zero that is sharp, or has little loss, is the plasmon at 10.99 eV.", "Up to 8 eV, the mean ε₂ of the transitions between bands has a local peak of 20 at 1.5 eV. For light polarised along c, the ε₂ of the transitions between bands is already over 1 at 0.3 eV, the lowest energy that is looked at, so no onset is given. A clear window, in which it stays under 1 just above the plasmon, is looked for only where the plasmon lies under 5 eV.", "The absorption of a small sphere of it in water has no strong, clear peak between 0.5 and 5 eV, but rises to 49 μm² per μm³ by 5 eV. The sphere's plasmon needs ε₁ near −3.5 and a small ε₂.", "From 3.07 eV to 3.66 eV, ε₁ is negative for one polarisation and positive for another, and that is the widest of several such stretches. But to count as hyperbolic it has to be larger in size than ε₂ in both, and no such range is 0.05 eV wide. Within that stretch it comes nearest at 3.40 eV, where ε is 0.33 + 11i along a, 0.56 + 11i along b and −0.32 + 12i along c."]}, "run_times": {"this_property": ["r²SCAN single point with independent-particle optics (12 atoms, 192 k-points, 96-point k-mesh for the optics, 272 bands, k·p interpolation between the k-points): 5.0 min on 4 vCPUs (Intel Xeon)."]}}